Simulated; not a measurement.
{"formula": "Ni3Sn4", "space_group": "C2/m", "property": "relaxed structure and ground state", "method": {"name": "revPBE", "program": "dft", "in_general": "The crystal is relaxed with density functional theory in a plane-wave PAW code, using revPBE, a GGA functional, with spin. DFT starts from a learned potential's guess (PET-MAD or PET-OMat) where that lies near the starting structure, and from the starting structure too where the guess goes far. A few collinear magnetic orders are tried wherever a moment survives, and the relaxation keeps the starting symmetry unless such an order lowers it. All this is at 0 K, for perfectly ordered crystals, without zero-point energy, spin–orbit coupling, a Hubbard U or long-range dispersion forces."}, "values": {"volume_Å3_per_atom": 18.71, "density_g_per_cm3": 8.25, "formation_energy_eV_per_atom": -0.191, "band_gap_eV": 0.0, "magnetic_order": "none"}, "structure": {"cell": {"a": 12.383, "b": 4.127, "c": 5.308, "beta": 105.04}, "sites": [["Ni", "2a", 0, 0, 0], ["Ni", "4i", 0.2161, 0, 0.3364], ["Sn", "4i", 0.1717, 0, 0.8123], ["Sn", "4i", 0.4277, 0, 0.6875]], "relaxed_in": "revPBE", "starting_structure": "a measured one from the Crystallography Open Database", "before_relaxation": {"space_group": "C2/m", "cell": {"a": 12.214, "b": 4.06, "c": 5.219, "beta": 105}, "sites": [["Ni", "2a", 0, 0, 0], ["Ni", "4i", 0.2147, 0, 0.3369], ["Sn", "4i", 0.1718, 0, 0.8123], ["Sn", "4i", 0.4286, 0, 0.6864]]}}, "measured": ["Measured at an unlisted temperature: a = 12.214 Å, b = 4.060 Å, c = 5.219 Å and β = 105.00° (Jeitschko and Jaberg, Acta Crystallographica B 38, 598, 1982; COD 2106093). The relaxed volume is 4.8% larger. In the measured cell, the relaxed fractional coordinates put every atom within 0.02 Å of its measured place."], "notes_on_the_results": {"notes": ["Relaxed Ni₃Sn₄: space group C2/m, 7 atoms in the primitive cell, 18.71 Å³ per atom, 8.25 g/cm³", "Neighbours: Ni1 has 6 Sn (2 at 2.57 and 4 at 2.65 Å) and 2 Ni at 2.80 Å. Ni2 has 3 Ni (2 at 2.69 and 1 at 2.80 Å) and 7 Sn at 2.69 to 2.79 Å. Sn1 has 5 Ni (1 at 2.57, 1 at 2.69 and 3 at 2.72 Å) and 5 Sn (2 at 3.16, 2 at 3.33 and 1 at 3.40 Å). Sn2 has 5 Ni (2 at 2.65, 2 at 2.71 and 1 at 2.79 Å) and 5 Sn at 3.00 to 3.40 Å.", "Formation energy: −0.191 eV per atom, from ferromagnetic fcc Ni (space group Fm-3m) and grey Sn (space group Fd-3m).", "Magnetism: no moments. No lower state came from starting with parallel spins.", "Band gap (revPBE): none, so it is a metal. The density of states at the Fermi level, averaged over about 0.1 eV, is 0.43 per eV per atom."]}, "run_times": {"this_calculation": ["revPBE single point, 5 runs (7 atoms): from 8 s (80 k-points, spin-polarised) to 21 s (768 k-points) on 4 vCPUs (Intel Xeon), summing to 64 s.", "revPBE relaxation (7 atoms, 315 k-points, 6 steps): 8 s on 16 vCPUs (Intel Xeon).", "revPBE single point with band energies (7 atoms, 384 k-points, bands at 488 k-points): 10 s on 16 vCPUs (AMD EPYC).", "Together these used 9.1 vCPU-minutes."]}}